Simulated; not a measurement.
{"formula": "Cs2TlBiF6", "space_group": "Fm-3m", "property": "Bader charges", "method": {"name": "r²SCAN, with Bader's analysis of the density", "program": "our DFT code", "known_error": "In our tests on over 100 crystals, our DFT code's and VASP's mean charges of an element differed by 0.01 e in the median, and by about 0.3 e at most, in perchlorates, where our DFT code's match a calculation with all the electrons."}, "notes": ["A Bader charge is not an oxidation state: in a salt it's usually smaller, and in an alloy it also counts how the atoms share the space.", "Our own script averages the atoms' charges, and gives any maximum of the density on a bond between two like atoms of a non-metal or metalloid to those atoms.", "The values leave out spin–orbit coupling.", "The remaining notes are on the crystal's structure and ground state.", "A real form can lie above another if it is made at high pressure or temperature. DFT can also misrank two forms, as r²SCAN puts rutile above anatase, and hcp Co above bcc.", "Without spin–orbit coupling, the gap in r²SCAN of a compound of Pb, Bi or Po can be far wider than the real one, as it is in PbTe and Bi₂Te₃.", "With spin–orbit coupling a gap in r²SCAN is usually too narrow, so it needn't be nearer the real one than the gap without."], "structure": {"cell": {"a": 9.79}, "sites": [["Cs", "8c", 0.25, 0.25, 0.25], ["Tl", "4a", 0, 0, 0], ["Bi", "4b", 0.5, 0.5, 0.5], ["F", "24e", 0.2698, 0, 0]], "relaxed_in": "r²SCAN", "starting_structure": "a measured one from the Crystallography Open Database"}, "values": {"mean_charges_e": {"Cs": 0.92, "Tl": 0.88, "Bi": 2.19, "F": -0.82}, "mean_basin_volumes_Å3": {"Cs": 39.6, "Tl": 27.7, "Bi": 17.1, "F": 18.4}}, "ground_state": {"method": "r²SCAN", "program": "our DFT code", "energy_above_hull_meV_per_atom": 26, "magnetic_order": "none"}, "notes_on_the_results": {"notes": ["The remaining notes are on the crystal's structure and ground state.", "Another structure of this formula, one from Alexandria in space group P2_1/c, lies 14 meV per atom below the crystal."]}, "run_times": {"this_property": ["Our DFT code, r²SCAN single point with Bader charges (10 atoms, 6×6×6 k-mesh): 8 s on 4 vCPUs (AMD EPYC)."]}}